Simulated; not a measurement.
{"formula": "Sc2Mg3Fe2", "space_group": "Cmmm", "property": "Bader charges", "method": {"name": "r²SCAN, with Bader's analysis of the density", "program": "our DFT code", "known_error": "In our tests on over 100 crystals, our DFT code's and VASP's mean charges of an element differed by 0.01 e in the median, and by about 0.3 e at most, in perchlorates, where our DFT code's match a calculation with all the electrons."}, "notes": ["Sites are numbered by element in the order of the structure's list, and are given only where an element's atoms differ by 0.05 e or more.", "A Bader charge is not an oxidation state: in a salt it's usually smaller, and in an alloy it also counts how the atoms share the space.", "Our own script averages the atoms' charges, and gives any maximum of the density on a bond between two like atoms of a non-metal or metalloid to those atoms.", "Electrons between the atoms, as in an electride, count as an atom's unless the density has a maximum there.", "The remaining notes are on the crystal's structure and ground state.", "r²SCAN puts the magnetic metals Cr, Fe and Co too low in energy beside many of their compounds, so one that has been made can seem unstable, most of all where that element is among its competing phases.", "r²SCAN can give a metal moments that are too large, or that the real one lacks, and can choose the wrong order."], "values": {"mean_charges_e": {"Sc": 1.35, "Mg": 0.2, "Fe": -1.66}, "charges_of_unlike_sites_e": {"Mg1": -0.69, "Mg2": 0.64}, "mean_basin_volumes_Å3": {"Sc": 13.0, "Mg": 21.1, "Fe": 24.9}}, "structure": {"cell": {"a": 3.833, "b": 21.285, "c": 3.413}, "sites": [["Sc", "4i", 0, 0.1758, 0], ["Mg", "2a", 0, 0, 0], ["Mg", "4j", 0, 0.4164, 0.5], ["Fe", "4j", 0, 0.282, 0.5]], "relaxed_in": "r²SCAN", "starting_structure": "a guess, made by putting other elements into a structure that a learned potential had relaxed, and scaling its cell"}, "ground_state": {"method": "r²SCAN", "program": "our DFT code", "energy_above_hull_meV_per_atom": 82, "magnetic_order": "antiferromagnetic"}, "run_times": {"this_property": ["Our DFT code, r²SCAN single point with Bader charges (14 atoms, 352 k-points, spin-polarised): 34 s on 16 vCPUs (AMD EPYC)."]}}